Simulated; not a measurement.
{"formula": "LuAgSn", "space_group": "P-62m", "property": "surface energy and work function", "of": {"face": "(1 0 -1 0)", "termination": "half a plane of LuAgSn, with Ag at 1.55 Å beneath it as cut"}, "method": {"name": "r²SCAN on a slab", "program": "dft", "known_error": "In our r²SCAN tests, work functions were 0.2 eV too low on average and up to 0.7 (37 faces of 16 crystals), and five elements' mean surface energies within 21% of measurement; compounds' are untested."}, "notes": ["The surface stress is rough: in our test on one face of a metal, it went from 0.8 to 1.9 N/m with the mesh and the thickness.", "The cut leaves half of one plane on each side, and a face that ends in a whole plane can have very different values.", "The cut breaks 15.5 Lu–Ag (3.22 to 3.51 Å), 12.4 Ag–Sn (2.79 to 2.85 Å), 9.3 Lu–Sn (3.09 to 3.14 Å), 6.2 Ag–Ag (3.11 Å) and 6.2 Lu–Lu (3.74 Å) bonds per nm², for the two new faces together.", "The slab is bare and stoichiometric. A learned potential (PET-OMat) chose its cut and starting positions, from which r²SCAN relaxed it. A reconstruction may have been missed, and no other thickness was tried.", "The values leave out spin–orbit coupling.", "The remaining notes are on the crystal's structure and ground state.", "A real form can lie above another if it is made at high pressure or temperature. DFT can also misrank two forms, as r²SCAN puts rutile above anatase, and hcp Co above bcc."], "values": {"surface_energy_J_per_m2": 1.23, "work_function_eV": 3.89, "tensile_surface_stress_averaged_over_directions_N_per_m": 0.4, "outer_atoms_move_out_from_slab_middle_A": {"Ag": -0.33, "Sn": 0.36, "Lu": -0.19}}, "structure": {"cell": {"a": 7.272, "c": 4.426}, "sites": [["Lu", "3f", 0.4312, 0, 0], ["Ag", "3g", 0.7535, 0, 0.5], ["Sn", "1a", 0, 0, 0], ["Sn", "2d", "1/3", "2/3", 0.5]], "relaxed_in": "r²SCAN", "starting_structure": "a calculated one from the Materials Project", "slab": {"atoms": 54, "thickness_A": 18.9, "surface_cell": {"a": 7.27, "b": 8.85, "gamma": 90.0}}}, "ground_state": {"method": "r²SCAN", "program": "dft", "energy_above_hull_meV_per_atom": 15, "magnetic_order": "none"}, "notes_on_the_results": {"notes": ["Another cut of this face gives 1.25 J/m², as the mean of its two sides.", "Another cut of this face gives 1.27 J/m², as the mean of its two sides.", "The remaining notes are on the crystal's structure and ground state.", "The crystal lies 15 meV per atom above another structure of this formula, one from the Materials Project in space group P6_3mc."]}, "run_times": {"this_property": ["The learned potential PET-OMat, first guess at the structure, which DFT may not use (9 atoms): 14 s on 4 vCPUs (AMD EPYC).", "The learned potential PET-OMat, screening and relaxations of candidate slabs, 4 runs (at most 112 atoms): from 60 s (1 face) to 8.1 min (11 faces) on 16 vCPUs (AMD EPYC), summing to 12 min.", "r²SCAN relaxation in a fixed cell, 5 runs (cell with vacuum): from 26 s (27 atoms, 25 k-points, 4 steps) to 6.6 min (54 atoms, 25 k-points, 5 steps) on 16 vCPUs, summing to 11 min.", "r²SCAN single point, 6 runs: from 35 s (27 atoms, 64 k-points, cell with vacuum) to 4.8 min (54 atoms, 56 k-points, cell with vacuum) on 16 vCPUs (Intel Xeon), summing to 12 min.", "r²SCAN single point, 3 runs (9 atoms): from 64 s (960 k-points) to 4.5 min (1,176 k-points) on 4 vCPUs (Intel Xeon), summing to 9.8 min.", "Together these used 10 vCPU-hours.", "These runs were for 5 cuts of its faces together."]}}